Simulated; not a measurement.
{"formula": "La6InSb", "space_group": "P4/mmm", "property": "magnetic moments under pressure", "method": {"name": "r²SCAN, from cells of slightly less and more volume with the shape and atoms relaxed, at 0 K", "program": "dft", "known_error": "In our tests of r²SCAN on three strongly magnetic metals, the net moment's fall with pressure was within 12% of the measured one in two of them, but three times too small in YFe₂, and in 29 crystals whose d ln m/d ln V was 1 or more, another meta-GGA found no magnetic order in half, and typically differed by a factor of two in the rest."}, "notes": ["The values leave out spin–orbit coupling.", "The remaining notes are on the crystal's structure and ground state.", "r²SCAN can give a metal moments that are too large, or that the real one lacks, and can choose the wrong order."], "values": {"log_moment_slope_with_log_volume": 13.4, "hydrostatic_bulk_modulus_GPa": 41.6}, "structure": {"cell": {"a": 5.05, "c": 10.073}, "sites": [["La", "1a", 0, 0, 0], ["La", "1b", 0, 0, 0.5], ["La", "4i", 0, 0.5, 0.2531], ["In", "1c", 0.5, 0.5, 0], ["Sb", "1d", 0.5, 0.5, 0.5]], "relaxed_in": "r²SCAN", "starting_structure": "a calculated one from the Alexandria database"}, "ground_state": {"method": "r²SCAN", "program": "dft", "energy_above_hull_meV_per_atom": 51, "magnetic_order": "ferromagnetic"}, "notes_on_the_results": {"notes": ["With 2% less and more volume (steps of 0.02 in ln V), and the shape and atoms relaxed, in the same magnetic order, the pressure changes by +0.87 and −0.79 GPa, which is a bulk modulus of 41.6 GPa. Each 1% of volume changes a by 0.35% and c by 0.30%.", "The integral of the spin density's size, which is 0.14 μB per atom, changes by −27.84% when squeezed and by +25.88% when stretched, so d ln m/d ln V is 13.43. The net moment changes by −0.290 and +0.281 μB per formula unit."]}, "run_times": {"this_property": ["r²SCAN relaxation in a fixed cell, 5 runs (8 atoms, 384 k-points, spin-polarised): from 26 s to 89 s (both of those: 3 steps) on 16 vCPUs, summing to 4.0 min."]}}